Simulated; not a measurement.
{"formula": "Ba2CaTeO6", "space_group": "Fm-3m", "property": "elastic stiffness", "method": {"name": "r²SCAN, from the stresses under strains of about 1% with the atoms relaxed, at 0 K", "program": "dft", "known_error": "In our tests of r²SCAN on semiconductors and insulators without moments, the bulk modulus was typically 6% from the measured one (167 crystals), and the shear modulus 4%, mostly too high (57)."}, "notes": ["The constants are the independent ones, in Voigt's notation.", "The first three moduli are a polycrystal's, as Hill's means of Reuss's and Voigt's bounds, and they give the sound speeds and the Debye temperature. The hydrostatic bulk modulus is a single crystal's, in the limit of zero pressure. The minimum conductivity is Cahill's estimate of what vibrations alone would carry in the same solid fully disordered, at high temperature, and isn't the crystal's.", "An elastically stable crystal can still have unstable vibrations.", "The values leave out spin–orbit coupling.", "The remaining notes are on the crystal's structure and ground state.", "The gap in r²SCAN is typically 20 to 30% too narrow, by our tests."], "values": {"bulk_modulus_GPa": 118, "shear_modulus_GPa": 71.5, "young_modulus_GPa": 178, "poisson_ratio": 0.25, "elastically_stable": true, "elastic_constants_GPa": {"C11": 229, "C12": 61.9, "C44": 64.4}, "density_g_per_cm3": 6.01, "hydrostatic_bulk_modulus_GPa": 118, "bulk_modulus_bounds_GPa": [118, 118], "shear_modulus_bounds_GPa": [71.0, 72.1], "universal_anisotropy_index": 0.08, "bulk_over_shear_modulus": 1.65, "young_moduli_along_x_y_z_GPa": [203, 203, 203], "linear_compressibilities_along_x_y_z_per_TPa": [2.83, 2.83, 2.83], "longitudinal_sound_speed_km_per_s": 5.95, "transverse_sound_speed_km_per_s": 3.45, "mean_sound_speed_km_per_s": 3.83, "debye_temperature_K": 463, "minimum_lattice_thermal_conductivity_W_per_m_K": 1.2}, "measured": ["Measured: density 6.04 g/cm³ (perovskite-type, X-ray density)."], "structure": {"cell": {"a": 8.41}, "sites": [["Ba", "8c", 0.25, 0.25, 0.25], ["Ca", "4a", 0, 0, 0], ["Te", "4b", 0.5, 0.5, 0.5], ["O", "24e", 0.2705, 0, 0]], "relaxed_in": "r²SCAN", "starting_structure": "a calculated one from the Open Quantum Materials Database"}, "ground_state": {"method": "r²SCAN", "program": "dft", "energy_above_hull_meV_per_atom": 0, "magnetic_order": "none"}, "notes_on_the_results": {"notes": ["The remaining notes are on the crystal's structure and ground state.", "The crystal's relaxation began in space group C2/m with 10 atoms in the primitive cell, and ended within 0.03 Å of the higher symmetry of space group Fm-3m."]}, "run_times": {"this_property": ["r²SCAN relaxation in a fixed cell for the elastic constants, 9 runs (10 atoms, 5×5×5 k-mesh): from 6 s (1 step) to 16 s (9 steps) on 16 vCPUs (AMD EPYC), summing to 99 s."]}}